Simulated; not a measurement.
{"series": "XPS lines: one dangling bond's passivants (at H107, a dangling bond on Ge, backed by three Ge) in a stack of HfO₂ on Ge(001), by the passivant", "what_changes": "the passivant. The atom with the hole differs too, as each member says", "about": "These values are gathered from the members' own records, and the series may have further members that aren't given here. A pair of members is compared in the methods that have both. The methods disagree on it if two put it in opposite orders, each by more than any stated margin, and it's otherwise too close to tell if one is within that margin. Signs are counted likewise. A percentage is null where the mean size is within the margin. Agreement between methods doesn't show that they're right.", "quantities": [{"quantity": "the change that the defect makes in an atom's Ge 2p binding energy, in eV, with the defect in charge 0", "methods_and_checks": ["XPS binding energies by ΔSCF in VASP 6.6.1, with plane waves to 420 eV and PAW potentials, in the screened hybrid HSE06, the meta-GGA r²SCAN and the GGA PBEsol, each self-consistent. A binding energy is the total energy with one core electron taken from one atom, less the ground state's, with the atoms held. The valence electrons relax about the hole. The hole is spherical and has no spin, and the other core electrons are frozen, so there are no multiplets, spin–orbit splittings, satellites or widths. The structures were relaxed beforehand in our DFT code's HSE06. The runs have the one k-point (¼, ¼, ¼). The electron leaves the cell, and the hole's periodic images are removed by this study's own solution of Komsa and Pasquarello's model, with the layers' calculated optical permittivities. That leaves a lone hole at its nearest interface, with the thick layer on each side going on for ever, and with any layer of under 8.5 Å between them as it is. No layer has free carriers. The defect has the lowest form that a search found near its site, from starts that were built by rule or proposed by learned potentials. It's named as it was built, and its bonds show what it became. Only a few of the added and near atoms have a hole. Most near ones were picked for a bond to an added atom or for the largest change of their potential in our DFT code, so they aren't typical. Each charge has the spin that a search for lower electronic states found in our DFT code, and keeps it with the hole. Of the charges that stayed at the defect, those given are up to three that HSE06 has lowest as the Fermi level crosses the gap of Ge, with the one at its top, and the neutral one of a bare O vacancy. None under −4 was tried, and those over +4 only for some impurities and added protons. The defect's own images are removed by that model too, with static permittivities, and its cell is lined up with the clean stack at the far atoms. Each binding energy is calculated as a difference from the same line in a gas. A shift uses no measured value. The valence edge of Ge is its bulk's, at the layer's middle in the clean stack, in each functional's own bands, and a crystal's includes spin–orbit coupling. Its distance from this cell's last filled level is our DFT code's, with r²SCAN's for PBEsol. A measurement from the Fermi level is higher by that level's height over the edge. Against measurements, this study's HSE06 values (r²SCAN's at metals) were off on average by 0.32 eV (28.4%) in 55 shifts of atoms at interfaces or defects (with the right sign in 50 of the 51 of 0.3 eV or more), 0.33 eV (12.1%) in 16 shifts between layers (with the right sign in 16 of the 16 of 0.3 eV or more) and 0.42 eV (42% of a typical shift of 1 eV) in 38 lines counted from another element's or from a metal's Fermi level. Our marks are 25% with nine right signs in ten for each of the first two groups, and 0.5 eV for the third. By those, the first misses. Without GeO₂'s values, whose miss led us to change Ge's PAW file, the first group was 0.29 eV (26.6%) off, and the first misses. 49 more measured values have no calculated one. A measured peak's assignment to a bonding is itself often inferred, and some were measured on another shell, as Ga's and Ge's 3d. Of the shifts in the first two groups, Ge's 5 were 0.70 eV (39%) off, too small. As a test of the frozen core, HSE06's shifts between gas molecules were set against all-electron ΔSCF in PySCF: Ge 2p was, on average over 4 shifts, 0.04 eV (1%) too large. Each value is one atom's, in one small model, and atoms of one bonding differ by a few tenths of an eV in a glass. The core is frozen but for the hole."], "members": [{"member": "a dangling bond on Ge, backed by three Ge, with Cl (built at H107), 0.2 Å into the amorphous HfO₂ from interface 2: Ge5, bonded to the added Cl, with bonds to three Ge and one Cl", "note": "With the defect in charge 0, 9 bonds beyond the defect's own atoms have formed or broken, so the changes include a rearrangement of the stack."}, {"member": "a dangling bond on Ge, backed by three Ge, with F (built at H107), at interface 2: Ge5, bonded to the added F, with bonds to three Ge and one F", "HSE06": 0.79, "r²SCAN": 0.75, "PBEsol": 0.68}]}, {"quantity": "the change that the defect makes in an atom's Hf 4f binding energy, in eV, with the defect in charge 0", "methods_and_checks": ["XPS binding energies by ΔSCF in VASP 6.6.1, with plane waves to 420 eV and PAW potentials, in the screened hybrid HSE06, the meta-GGA r²SCAN and the GGA PBEsol, each self-consistent. A binding energy is the total energy with one core electron taken from one atom, less the ground state's, with the atoms held. The valence electrons relax about the hole. The hole is spherical and has no spin, and the other core electrons are frozen, so there are no multiplets, spin–orbit splittings, satellites or widths. The structures were relaxed beforehand in our DFT code's HSE06. The runs have the one k-point (¼, ¼, ¼). The electron leaves the cell, and the hole's periodic images are removed by this study's own solution of Komsa and Pasquarello's model, with the layers' calculated optical permittivities. That leaves a lone hole at its nearest interface, with the thick layer on each side going on for ever, and with any layer of under 8.5 Å between them as it is. No layer has free carriers. The defect has the lowest form that a search found near its site, from starts that were built by rule or proposed by learned potentials. It's named as it was built, and its bonds show what it became. Only a few of the added and near atoms have a hole. Most near ones were picked for a bond to an added atom or for the largest change of their potential in our DFT code, so they aren't typical. Each charge has the spin that a search for lower electronic states found in our DFT code, and keeps it with the hole. Of the charges that stayed at the defect, those given are up to three that HSE06 has lowest as the Fermi level crosses the gap of Ge, with the one at its top, and the neutral one of a bare O vacancy. None under −4 was tried, and those over +4 only for some impurities and added protons. The defect's own images are removed by that model too, with static permittivities, and its cell is lined up with the clean stack at the far atoms. Each binding energy is calculated as a difference from the same line in a gas. A shift uses no measured value. The valence edge of Ge is its bulk's, at the layer's middle in the clean stack, in each functional's own bands, and a crystal's includes spin–orbit coupling. Its distance from this cell's last filled level is our DFT code's, with r²SCAN's for PBEsol. A measurement from the Fermi level is higher by that level's height over the edge. Against measurements, this study's HSE06 values (r²SCAN's at metals) were off on average by 0.32 eV (28.4%) in 55 shifts of atoms at interfaces or defects (with the right sign in 50 of the 51 of 0.3 eV or more), 0.33 eV (12.1%) in 16 shifts between layers (with the right sign in 16 of the 16 of 0.3 eV or more) and 0.42 eV (42% of a typical shift of 1 eV) in 38 lines counted from another element's or from a metal's Fermi level. Our marks are 25% with nine right signs in ten for each of the first two groups, and 0.5 eV for the third. By those, the first misses. Without GeO₂'s values, whose miss led us to change Ge's PAW file, the first group was 0.29 eV (26.6%) off, and the first misses. 49 more measured values have no calculated one. A measured peak's assignment to a bonding is itself often inferred, and some were measured on another shell, as Ga's and Ge's 3d. As a test of the frozen core, HSE06's shifts between gas molecules were set against all-electron ΔSCF in PySCF: Hf 4f was, on average over 3 shifts, 0.29 eV (21%) too large. Each value is one atom's, in one small model, and atoms of one bonding differ by a few tenths of an eV in a glass. The core is frozen but for the hole."], "members": [{"member": "a dangling bond on Ge, backed by three Ge, with Cl (built at H107), 0.2 Å into the amorphous HfO₂ from interface 2: Hf199, bonded to the added Cl, with bonds to seven O and one Cl", "note": "With the defect in charge 0, 9 bonds beyond the defect's own atoms have formed or broken, so the changes include a rearrangement of the stack.", "PBEsol": 0.1}, {"member": "a dangling bond on Ge, backed by three Ge, with F (built at H107), at interface 2: Hf199, bonded to the added F, with bonds to six O and one F", "HSE06": 0.16, "r²SCAN": 0.16, "PBEsol": 0.16}]}, {"quantity": "the change that the defect makes in an atom's O 1s binding energy, in eV, with the defect in charge 0", "methods_and_checks": ["XPS binding energies by ΔSCF in VASP 6.6.1, with plane waves to 420 eV and PAW potentials, in the screened hybrid HSE06, the meta-GGA r²SCAN and the GGA PBEsol, each self-consistent. A binding energy is the total energy with one core electron taken from one atom, less the ground state's, with the atoms held. The valence electrons relax about the hole. The hole is spherical and has no spin, and the other core electrons are frozen, so there are no multiplets, spin–orbit splittings, satellites or widths. The structures were relaxed beforehand in our DFT code's HSE06. The runs have the one k-point (¼, ¼, ¼). The electron leaves the cell, and the hole's periodic images are removed by this study's own solution of Komsa and Pasquarello's model, with the layers' calculated optical permittivities. That leaves a lone hole at its nearest interface, with the thick layer on each side going on for ever, and with any layer of under 8.5 Å between them as it is. No layer has free carriers. The defect has the lowest form that a search found near its site, from starts that were built by rule or proposed by learned potentials. It's named as it was built, and its bonds show what it became. Only a few of the added and near atoms have a hole. Most near ones were picked for a bond to an added atom or for the largest change of their potential in our DFT code, so they aren't typical. Each charge has the spin that a search for lower electronic states found in our DFT code, and keeps it with the hole. Of the charges that stayed at the defect, those given are up to three that HSE06 has lowest as the Fermi level crosses the gap of Ge, with the one at its top, and the neutral one of a bare O vacancy. None under −4 was tried, and those over +4 only for some impurities and added protons. The defect's own images are removed by that model too, with static permittivities, and its cell is lined up with the clean stack at the far atoms. Each binding energy is calculated as a difference from the same line in a gas, and put on an absolute scale by the measured O 1s at 539.9 eV in H₂O (as given in Huang, J. Chem. Theory Comput., 20, 7990, 2024). A shift uses no measured value. The valence edge of Ge is its bulk's, at the layer's middle in the clean stack, in each functional's own bands, and a crystal's includes spin–orbit coupling. Its distance from this cell's last filled level is our DFT code's, with r²SCAN's for PBEsol. A measurement from the Fermi level is higher by that level's height over the edge. Against measurements, this study's HSE06 values (r²SCAN's at metals) were off on average by 0.32 eV (28.4%) in 55 shifts of atoms at interfaces or defects (with the right sign in 50 of the 51 of 0.3 eV or more), 0.33 eV (12.1%) in 16 shifts between layers (with the right sign in 16 of the 16 of 0.3 eV or more) and 0.42 eV (42% of a typical shift of 1 eV) in 38 lines counted from another element's or from a metal's Fermi level. Our marks are 25% with nine right signs in ten for each of the first two groups, and 0.5 eV for the third. By those, the first misses. Without GeO₂'s values, whose miss led us to change Ge's PAW file, the first group was 0.29 eV (26.6%) off, and the first misses. 49 more measured values have no calculated one. A measured peak's assignment to a bonding is itself often inferred, and some were measured on another shell, as Ga's and Ge's 3d. Of the shifts in the first two groups, O's 12 were 0.50 eV (32.1%) off. As a test of the frozen core, HSE06's shifts between gas molecules were set against all-electron ΔSCF in PySCF: O 1s was, on average over 15 shifts, 0.02 eV (1%) off. Each value is one atom's, in one small model, and atoms of one bonding differ by a few tenths of an eV in a glass. The core is frozen but for the hole."], "members": [{"member": "a dangling bond on Ge, backed by three Ge, with Cl (built at H107), 0.2 Å into the amorphous HfO₂ from interface 2: O206, 4.0 Å from the defect's centre, with bonds to three Hf", "note": "With the defect in charge 0, 9 bonds beyond the defect's own atoms have formed or broken, so the changes include a rearrangement of the stack."}, {"member": "a dangling bond on Ge, backed by three Ge, with F (built at H107), at interface 2: O108, 3.7 Å from the defect's centre, with bonds to two Hf and one Ge", "HSE06": -0.1, "r²SCAN": -0.09, "PBEsol": -0.09}]}]}